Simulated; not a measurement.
{"formula": "BiGa2CrO6", "space_group": "C2/c", "property": "band gap", "method": {"name": "HSE06, without phonons or spin–orbit coupling, but for the values that name the coupling", "program": "dft", "known_error": "In our tests on 44 magnetic insulators of 3d metals, HSE06 missed the measured gap, mostly an edge of absorption, by 0.7 eV on average, and was usually too wide."}, "notes": ["Excitations within a partly filled d shell can absorb light far below this gap.", "That is with the moments along c, and is only an estimate, since a magnet's band edges may be other states in the two methods.", "Coordinates of k are in the reciprocal axes of the conventional cell.", "The remaining notes are on the crystal's structure and ground state.", "r²SCAN+U can choose the wrong magnetic order, or give one to a crystal that really has none."], "values": {"band_gap_eV": 3.7, "gap_type": "indirect", "valence_top_at": "zone-boundary point k = (0.5, 0.5, −0.5)", "conduction_bottom_at": "zone-boundary point k = (0.5, 0.5, 0)", "least_direct_gap_eV": 3.74, "least_direct_gap_at": "zone-boundary point k = (0.5, 0.5, 0)", "band_gap_with_spin_orbit_eV": 3.61, "sizes_of_the_largest_moments_within_atomic_spheres_μB": {"Cr": 2.47}}, "structure": {"cell": {"a": 9.449, "b": 9.845, "c": 5.391, "beta": 96.79}, "sites": [["Bi", "4e", 0, 0.1133, 0.25], ["Ga", "8f", 0.1855, 0.4068, 0.3105], ["Cr", "4e", 0, 0.7082, 0.25], ["O", "8f", 0.102, 0.2788, 0.0914], ["O", "8f", 0.1254, 0.1439, 0.6371], ["O", "8f", 0.1405, 0.4311, 0.6374]], "relaxed_in": "r²SCAN+U (U = 1 eV on Cr)", "starting_structure": "a calculated one from the Alexandria database"}, "ground_state": {"method": "r²SCAN+U", "program": "dft", "energy_above_hull_meV_per_atom": 99, "band_gap_eV": 2.6, "band_gap_with_spin_orbit_eV": 2.51, "magnetic_order": "antiferromagnetic"}, "notes_on_the_results": {"notes": ["The gap with spin–orbit coupling is HSE06's, less the 0.09 eV that the coupling takes from the gap in r²SCAN+U on this structure."]}, "run_times": {"this_property": ["HSE06 single point with band energies (20 atoms, 36 k-points, bands at 6 k-points, spin-polarised): 79 s on 16 vCPUs (AMD EPYC)."]}}